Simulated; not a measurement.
{"formula": "BaCu2GaSn", "space_group": "P4/nmm", "property": "optical response and colour of a metal", "method": {"name": "r²SCAN", "program": "dft", "known_error": "In our tests on 21 metals, its reflectance near 633 nm missed the measured one by 4 percentage points in the median, but by 19 to 28 in copper, TiN and AuAl₂, and in an earlier test by 38 in VN."}, "notes": ["The spectrum is that of independent particles, without local fields or spin–orbit coupling. The free electrons' damping isn't calculated, but taken as 0.1 eV. The transitions between bands are smeared by 0.1 eV, and their lifetimes, which would smooth peaks and dips, are left out.", "A reflectance is a flat surface's at normal incidence, and the colour is that of its mirror reflection in daylight. They and ε are means over polarisations. The film is free-standing and has that mean ε, and the sunlight is AM1.5G. The sphere is far smaller than the wavelength, and a value for a range is a mean over photon energy. The dip is the lowest clear local minimum from 390 to 750 nm, and its place is only rough.", "r²SCAN puts the filled d bands of Cu too high, so any transitions from them begin too low, in a true metal by some tenths of an eV.", "The lowest plasmon is taken as the first energy at which ε₁ rises through zero with an ε₂ under 2, or under 5 if that zero is sharp. The strongest peak of energy loss can lie far higher. Over 8 eV ε₁ often grazes zero, so the plasmon can be many eV wide, and another zero could have counted. Its energy hasn't been tested against measurement."], "structure": {"origin_choice": 2, "cell": {"a": 4.585, "c": 10.456}, "sites": [["Ba", "2c", 0.25, 0.25, 0.2367], ["Cu", "2a", 0.75, 0.25, 0], ["Cu", "2c", 0.25, 0.25, 0.6461], ["Ga", "2c", 0.25, 0.25, 0.8991], ["Sn", "2b", 0.75, 0.25, 0.5]], "relaxed_in": "r²SCAN", "starting_structure": "a calculated one from the Open Quantum Materials Database"}, "values": {"unscreened_plasma_energy_of_free_electrons_eV": 4.33, "least_unscreened_plasma_energy_over_polarisations_eV": 1.84, "polarisation_of_plasmon_and_onset": "across c", "lowest_plasmon_eV": 11.54, "interband_onset_eV": null, "reflectance_percent": {"450 nm": 47, "550 nm": 60, "633 nm": 65, "650 nm": 66}, "permittivity_at_633_nm": {"ε1": -10, "ε2": 16}, "dip_in_reflectance": {"wavelength_nm": 410, "reflectance_percent": 41}, "interband_ε2": {"0.5 eV": 44, "0.75 eV": 48, "1 eV": 34, "1.25 eV": 33, "1.5 eV": 29, "2 eV": 15, "3 eV": 8.2, "5 eV": 5.4}, "plasmonic_quality_−ε1/ε2_at_633_nm": 0.64, "colour_CIELAB": {"L*": 82, "a*": -1, "b*": 13, "C*": 13}, "sunlight_absorbed_by_an_opaque_piece_percent": 38, "daylight_through_a_10_nm_film_percent": 32, "width_of_hyperbolic_range_eV": 0.0, "absorption_of_a_small_sphere_in_water_um2_per_um3": {"400 to 700 nm": 23, "700 to 1350 nm": 4.7}, "mean_interband_ε2_from_800_to_2500_nm": 37}, "ground_state": {"method": "r²SCAN", "program": "dft", "energy_above_hull_meV_per_atom": 134, "magnetic_order": "none"}, "notes_on_the_results": {"notes": ["The free electrons' plasma energy is 4.33 eV (5.1 across c and 1.8 along c). The plasmon is given for light polarised across c, where the crystal conducts best. With the transitions between bands, the lowest plasmon lies at 11.54 eV, where that polarisation's ε₁ rises through zero and ε₂, with the free electrons' part, is 0.70.", "Up to 8 eV, the mean ε₂ of the transitions between bands has local peaks of 55 at 0.6 eV and 10 at 3.8 eV. For light polarised across c, the ε₂ of the transitions between bands is already over 1 at 0.3 eV, the lowest energy that is looked at, so no onset is given. A clear window, in which it stays under 1 just above the plasmon, is looked for only where the plasmon lies under 5 eV.", "At 633 nm, depending on the polarisation, it reflects 67% across c and 62% along c, a contrast of 5 points.", "The absorption of a small sphere of it in water has no strong, clear peak between 0.5 and 5 eV, but rises to 101 μm² per μm³ by 5 eV. The sphere's plasmon needs ε₁ near −3.5 and a small ε₂.", "From 2.66 eV to 4.40 eV, ε₁ is negative for one polarisation and positive for another, and that is the widest of several such stretches. But to count as hyperbolic it has to be larger in size than ε₂ in both, and no such range is 0.05 eV wide. Within that stretch it comes nearest at 3.60 eV, where ε is −3.1 + 9.2i across c and 5.2 + 10i along c."]}, "run_times": {"this_property": ["r²SCAN single point with independent-particle optics (10 atoms, 294 k-points, 147-point k-mesh for the optics, 150 bands, k·p interpolation between the k-points): 2.4 min on 4 vCPUs (Intel Xeon)."]}}